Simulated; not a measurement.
{"formula": "CuBS2", "space_group": "P2_1", "property": "large polarons", "method": {"name": "r²SCAN, by Fröhlich's model and Feynman's solution of it, from the band masses, the Born charges and the vibrations at Γ", "program": "dft", "known_error": "In our tests on six simple semiconductors and halides, the electrons' coupling lay within 20% of the value that follows from measurements in five (listed by Devreese, arXiv:cond-mat/0004497) and was half of it in CuCl (whose measured phonon we took from memory), and holes, edges of d or f bands and compounds of Pb, Bi or Po weren't tested."}, "notes": ["Masses are in electron masses, at the polar phonons' energy from each band edge, and α is the Fröhlich coupling. The model leaves out short-range forces, which can trap a carrier whatever its α.", "Here k is in the reciprocal vectors of the cell that is given.", "The remaining notes are on the crystal's structure and ground state.", "r²SCAN puts Cu's and Ag's filled d levels too high, so such a compound's gap is typically 0.6 to 1.1 eV too narrow, and can close."], "caution": "Some of these results are doubtful; see the notes after them.", "values": {"electron_frohlich_coupling": 0.375, "electron_polaron_binding_meV": 16, "electron_polaron_mass_m_e": 0.95, "hole_frohlich_coupling": 0.472, "hole_polaron_binding_meV": 19, "hole_polaron_mass_m_e": 1.8, "mean_longitudinal_polar_phonon_meV": 40}, "structure": {"cell": {"a": 3.927, "b": 4.74, "c": 6.786, "beta": 91.99}, "sites": [["Cu", "2a", 0.2232, 0, 0.1465], ["B", "2a", 0.0788, 0.1446, 0.63], ["S", "2a", 0.1968, 0.3287, 0.3977], ["S", "2a", 0.2686, 0.2554, 0.8613]], "relaxed_in": "r²SCAN", "starting_structure": "a calculated one from the Alexandria database"}, "ground_state": {"method": "r²SCAN", "program": "dft", "energy_above_hull_meV_per_atom": 68, "magnetic_order": "none"}, "notes_on_the_results": {"notes": ["ε∞ is 8.20 and ε₀ is 9.66, and 1/ε∞ − 1/ε₀, as a mean over directions, is 0.0184. The longitudinal polar modes that screen most lie between 11 and 109 meV. One mean stands for them only roughly.", "Electrons, at a point near k = (0.01, 0.28, 0.09): the conductivity mass is 0.88, and α uses ⟨√m⟩² = 1.0. Summed over the polar modes, α is 0.37, and with a mean phonon of 42 meV the length √(ħ/2mω) is 9.5 Å. The polaron is bound by 15.8 meV, and its mass is 0.95. With the band's anisotropy, the coupling adds to the polaron's mass, to first order, as α = 0.46 would in a round band. By direction and band, the masses run from about 0.50 to 4.2 or more, so one mass stands for them only roughly.", "Holes, at a point near k = (0.05, 0.32, 0.12): the conductivity mass is 1.7, and α uses ⟨√m⟩² = 1.6. Summed over the polar modes, α is 0.47, and with a mean phonon of 41 meV the length √(ħ/2mω) is 7.7 Å. The polaron is bound by 19.3 meV, and its mass is 1.8. Another valley at a point near k = (0.02, 0, −0.5), 0.06 eV further from the gap, is left out.", "Each band within 0.12 eV of an edge is calculated out to 0.4 Å⁻¹ from it, and interpolated smoothly between the calculated directions. The conductivity mass is from the carriers' mean squared speed in those bands, by Boltzmann's weights. Their kT is set to two fifths of the phonons' energy, so that a parabolic band's current would be carried at that energy.", "For the coupling and the range of masses, a band is taken as a parabola in each direction, which understates α and the polaron's mass where it flattens further out. Where it doesn't reach the phonons' energy, the parabola is fitted where it comes nearest to that, and is rough. In the coupling, a split-off band counts by its Boltzmann factor at 300 K, or is left out if it's over 0.04 eV away and flat in some direction. A polaron's mass is the conductivity mass times the factor that Feynman's whole solution gives for the ellipsoid that best fits its band.", "With so narrow a calculated gap, ε∞ and a light band's mass can be far off, and the polarons' values with them.", "The remaining notes are on the crystal's structure and ground state.", "The crystal lies 68 meV per atom above another structure of this formula, one from the Materials Project in space group I-42d."]}, "run_times": {"this_property": ["r²SCAN DFPT Γ-point phonons, permittivity and Born charges with their ground state (8 atoms, 180 k-points, further k-points of its own for the field's response): 38 s on 16 vCPUs (AMD EPYC).", "r²SCAN single point with band energies, 2 runs (8 atoms, 72 k-points, bands at 393 k-points): 7 to 11 s each on 16 vCPUs (AMD EPYC).", "r²SCAN single point with band energies, 6 runs (8 atoms, 72 k-points): from 9 s (bands at 6 k-points) to 11 s (bands at 10 k-points) on 4 vCPUs, summing to 63 s.", "Together these used 19 vCPU-minutes."]}}